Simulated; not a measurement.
{"formula": "BiScIn2O6", "space_group": "R3", "property": "effective masses", "method": {"name": "r²SCAN without spin–orbit coupling or phonons, as the bare bands' conductivity masses, averaged over each edge's carriers at 300 K", "program": "The DFT code and BoltzTraP2 26.3.1"}, "notes": ["A carrier's mass is the harmonic mean over directions.", "The distance to the next band is the least at one k-point, among the states within 0.1 eV of the edge.", "Spin–orbit coupling on its heavy atoms can change the masses markedly.", "Coordinates of k are in the reciprocal axes of the conventional cell.", "The remaining notes are on the crystal's structure and ground state.", "With spin–orbit coupling a gap in r²SCAN is usually too narrow, so it needn't be nearer the real one than the gap without."], "caution": "Some of these results are doubtful; see the notes after them.", "structure": {"cell": {"a": 5.605, "c": 14.685}, "sites": [["Bi", "3a", 0, 0, 0], ["Sc", "3a", 0, 0, 0.4883], ["In", "3a", 0, 0, 0.2759], ["In", "3a", 0, 0, 0.7814], ["O", "9b", 0.0265, 0.6689, 0.5479], ["O", "9b", 0.0344, 0.2954, 0.3859]], "relaxed_in": "r²SCAN", "starting_structure": "a calculated one from the Alexandria database"}, "values": {"electron_mass_mₑ": 1.6, "electron_masses_by_direction_mₑ": {"in the ab plane": 1.5, "along c": 1.7}, "electron_density_of_states_mass_mₑ": 1.5, "effective_density_of_conduction_states_at_300_K_per_cm3": 4.8e+19, "conduction_bottom_at": "Γ", "distance_to_the_next_conduction_band_eV": 0.92, "hole_mass_mₑ": 4.0, "hole_masses_by_direction_mₑ": {"in the ab plane": 3.5, "along c": 5.8}, "hole_density_of_states_mass_mₑ": 12, "effective_density_of_valence_states_at_300_K_per_cm3": 1.1e+21, "valence_top_at": "near k = (0.22, −0.03, 1.33)", "distance_to_the_next_valence_band_eV": 1.03}, "ground_state": {"method": "r²SCAN", "program": "dft", "energy_above_hull_meV_per_atom": 78, "magnetic_order": "none"}, "notes_on_the_results": {"notes": ["With spin–orbit coupling the conduction bottom is at a point near k = (0.02, 0.07, 1.48), so the electrons' masses may differ from these.", "The remaining notes are on the crystal's structure and ground state.", "Without spin–orbit coupling, a wide gap in r²SCAN of an oxide of Bi is typically within about 10% of the measured edge of absorption."], "on_the_method": {"known_error": "We have no test on bands as narrow as its holes', whose masses depend strongly on the functional, and whose real carriers often hop as small polarons."}}, "run_times": {"this_property": ["r²SCAN single point with band energies, 2 runs (10 atoms, 4×4×4 k-mesh): 7 s (bands at 1 k-point) and 16 s (bands at 74 k-points) on 4 vCPUs (AMD EPYC).", "r²SCAN single point with band energies, 4 runs (10 atoms, 4×4×4 k-mesh): from 9 s (bands at 271 k-points) to 24 s (bands at 320 k-points) on 16 vCPUs (AMD EPYC), summing to 57 s.", "BoltzTraP2, band interpolation and Boltzmann transport (10 atoms, 2 bands, 600 irreducible k-points): 8 s on 4 vCPUs (AMD EPYC).", "Together these used 17 vCPU-minutes."]}}